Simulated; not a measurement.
{"formula": "Y2Ir5Zn5", "space_group": "Pmmm", "property": "plasma frequency and Fermi velocity", "method": {"name": "r²SCAN", "program": "The DFT code and BoltzTraP2 26.3.1", "known_error": "In our tests on 28 metals, its plasma frequencies missed the measured ones by 13% in the median and were mostly too high, most of all in the magnets Fe and FeSn, at 1.7 and 2.6 times the measured."}, "notes": ["BoltzTraP2 interpolated the bands from 8789 irreducible k-points. The sums over the Fermi surface are at 300 K, without spin–orbit coupling. The plasma frequency is Drude's, unscreened. All electrons are taken to have one mean free path λ, which isn't calculated. Correlations that make electrons heavier are left out."], "structure": {"cell": {"a": 4.014, "b": 5.52, "c": 9.003}, "sites": [["Y", "1a", 0, 0, 0], ["Y", "1g", 0, 0.5, 0.5], ["Ir", "1d", 0.5, 0, 0.5], ["Ir", "4v", 0.5, 0.2542, 0.2484], ["Zn", "1f", 0.5, 0.5, 0], ["Zn", "2q", 0, 0, 0.329], ["Zn", "2r", 0, 0.5, 0.1695]], "relaxed_in": "r²SCAN", "starting_structure": "a calculated one from the Alexandria database"}, "values": {"plasma_frequency_eV": 4.36, "rms_fermi_velocity_1e5_m_per_s": 4.63, "resistivity_times_mean_free_path_1e-16_ohm_m2": 13.5, "lowest_plasma_frequency_eV": 2.75, "highest_plasma_frequency_eV": 6.08, "resistivity_times_mean_free_path_along_best_axis_1e-16_ohm_m2": 7.65, "resistivity_times_mean_free_path_along_worst_axis_1e-16_ohm_m2": 25.9}, "ground_state": {"method": "r²SCAN", "program": "dft", "energy_above_hull_meV_per_atom": 76, "magnetic_order": "none"}, "notes_on_the_results": {"notes": ["The plasma frequency is 6.08 eV along a, 3.54 along c and 2.75 along b, with a root mean square of 4.36. On their own k-mesh, these sums have 0.56 states per eV and atom at the Fermi level.", "The resistivity times λ is 7.65 × 10⁻¹⁶ Ω m² along a, 18.7 along c and 25.9 along b, with a harmonic mean of 13.5."]}, "run_times": {"this_property": ["r²SCAN single point with band energies, 20 runs (12 atoms, 210 k-points): from 8 s (bands at 75 k-points) to 41 s (bands at 1,188 k-points) on 16 vCPUs (AMD EPYC), summing to 8.0 min.", "BoltzTraP2, band interpolation and Boltzmann transport, 4 runs (12 atoms): from 4 s (10 bands, 75 irreducible k-points) to 15 s (11 bands, 1,188 irreducible k-points) on 4 vCPUs (Intel Xeon), summing to 34 s.", "BoltzTraP2, band interpolation and Boltzmann transport, 2 runs (12 atoms, 11 bands): 43 s (3,196 irreducible k-points) and 4.6 min (8,789 irreducible k-points) on 32 vCPUs (Intel Xeon).", "Together these used 5.0 vCPU-hours."]}}